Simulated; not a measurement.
{"material": "amorphous Ta₀.₇Si₀.₃O₂.₃₅ on monolayer MoS₂", "family": "amorphous insulators on monolayer channels", "design": {"channel": "MoS2", "host": "Ta", "guest": "Si", "share": 0.3, "nitrogen": 0}, "what": "one periodic stack of amorphous Ta₀.₇Si₀.₃O₂.₃₅ and monolayer MoS₂, with two interfaces", "formula": "Mo12Ta24H8O84S24Si10", "method": "A stack is periodic, with one perfect trigonal prismatic sheet of 12 formula units between the two faces of a film of the insulator. The film was melted and quenched alone by the learned potential PET-MAD, with every mass set to 25 u, and four hydrogens on each face, which extra anions balance (two H₂O in an oxide). Restraints kept it within 21 Å, the anions apart, and each hydrogen on an anion near its face. That potential, with D3's dispersion, laid the sheet on the film and set the stack's height. Then r²SCAN+rVV10 relaxed its atoms for up to about eight steps at Γ, and r²SCAN at one other k-point lined up the sheet and the film's middle by the potentials at their atoms. The insulator's edges are medians over 6 cells of the glass alone, which PET-MAD quenched and r²SCAN relaxed. They are from PBE0 with 1/ε∞ of exact exchange, in one snapshot of PET-MAD's zero-point and 300 K vibrations. The sheet is cut from the 2H crystal, as r²SCAN+rVV10 relaxes that. Its edges are the free sheet's in HSE06, each moved as spin–orbit coupling moves r²SCAN's. The code is our DFT code, but for the crystal, the spin–orbit shifts and the glass's ε∞, which are VASP's.", "check_against_measurements": {"summary": "This method failed its check, against 20 barriers for holes by photoemission on MoS₂ and WS₂ of one or more layers. A change of insulator was 1.31 eV off (root mean square), where 0.5 was allowed and predicting no change gives 1.28. The values were 1.0 eV off, and the worst, one each of TiO₂ and ZnO, 2.5 eV. Three changes of channel on silica were 0.95 eV off, against 0.57. Six conduction edges by internal photoemission were from 0.4 eV too low to 1.4 eV too high. These figures are from before hydrogen was tethered to the anions in the melt. The channel's gap, which the barrier for electrons subtracts, is unchecked, as are the density, the permittivity and the bonds.", "properties": {}}, "caveats": ["The barriers rest on the dipoles of the film's faces, which the potential and the assumed amount of hydrogen set, and the standard errors leave that out. The potential feels no long-range field, and nothing keeps a film unpolarised. So a stack's barriers are for the film's middle, between faces whose own can differ by 2 eV. An insulator that is grown on a sheet may meet it quite differently, and its screening of the sheet's gap isn't included.", "A stack has a gap if r²SCAN gives it over 0.3 eV at its one k-point. The others are averaged in, and the mean is unsound if they are the majority.", "By our own rule, a cell is partly crystallised if its cations' strongest Bragg peak is over half a perfect crystal's. Glassy ones have 0.15 to 0.4 of it, and some lie between.", "The hybrid's gaps of these glasses can miss those of real films by about 2 eV either way. Silica's is 9.9 eV against a measured 8.9 (Afanas'ev and Stesmans, 2000).", "The quick quench leaves defects in some films, such as molecules of water, or silicon with under four anions."], "this_stack": {"electron_barrier_ev": 1.071, "hole_barrier_ev": 3.031, "r2scan_gap_at_one_k_point_ev": 2.127}, "mean_of_all_stacks": {"electron_barrier_ev": 1.301, "hole_barrier_ev": 2.797, "percent_with_a_gap": 100.0}, "partly_crystallised": false, "strongest_bragg_peak_of_the_cations": 0.207, "closest_pair_across_without_hydrogen": {"atoms": "S–O", "angstrom": 2.92}, "hydrogens_on_no_anion": 0, "oxygens_with_two_or_more_hydrogens": 0, "silicons_with_under_four_anions": 0, "quench_ps": 13.8, "structure_from_learned_potential": {"lattice_angstrom": [[11.0, 0.0, 0.0], [-5.5, 9.526, 0.0], [0.0, 0.0, 27.623]], "sites_fractional": [["Mo", 0.1688, 0.6685, 0.0555], ["S", 0.8345, 0.3352, 0.9986], ["S", 0.8342, 0.3345, 0.111], ["Mo", 0.3349, 0.0025, 0.0548], ["S", 0.0024, 0.6676, 0.9997], ["S", 0.0008, 0.6689, 0.1113], ["Mo", 0.1683, 0.1686, 0.0544], ["S", 0.835, 0.8366, 0.9986], ["S", 0.8339, 0.835, 0.1104], ["Mo", 0.334, 0.5009, 0.0543], ["S", 0.0015, 0.1686, 0.9982], ["S", 0.0019, 0.1686, 0.1108], ["Mo", 0.5016, 0.8362, 0.0549], ["S", 0.1678, 0.503, 0.9986], ["S", 0.1679, 0.5009, 0.1111], ["Mo", 0.5015, 0.3351, 0.0544], ["S", 0.1679, 0.0016, 0.9984], ["S", 0.1679, 0.0029, 0.1109], ["Mo", 0.6688, 0.6683, 0.0541], ["S", 0.3349, 0.335, 0.9981], ["S", 0.3349, 0.3351, 0.1104], ["Mo", 0.8343, 0.0022, 0.0547], ["S", 0.5012, 0.6691, 0.9983], ["S", 0.5025, 0.6683, 0.11], ["Mo", 0.6673, 0.1683, 0.0547], ["S", 0.335, 0.8351, 0.9991], ["S", 0.3353, 0.8367, 0.1113], ["Mo", 0.834, 0.5012, 0.055], ["S", 0.5014, 0.1684, 0.9983], ["S", 0.5016, 0.1697, 0.1109], ["Mo", 0.0012, 0.8356, 0.0548], ["S", 0.669, 0.5018, 0.998], ["S", 0.6672, 0.5018, 0.1108], ["Mo", 0.0015, 0.335, 0.0547], ["S", 0.6675, 0.0022, 0.9984], ["S", 0.668, 0.0028, 0.111], ["O", 0.4284, 0.8212, 0.2894], ["Si", 0.2245, 0.4082, 0.8355], ["O", 0.7933, 0.9308, 0.8866], ["O", 0.2965, 0.431, 0.506], ["Si", 0.7532, 0.8336, 0.6453], ["Ta", 0.9723, 0.4577, 0.3401], ["Ta", 0.9075, 0.137, 0.6844], ["Ta", 0.2457, 0.2593, 0.7404], ["O", 0.7861, 0.6362, 0.2884], ["O", 0.1018, 0.3821, 0.3423], ["O", 0.0243, 0.7191, 0.6194], ["O", 0.7426, 0.3952, 0.3349], ["O", 0.3024, 0.8075, 0.5928], ["Ta", 0.5593, 0.5749, 0.7989], ["O", 0.7648, 0.7824, 0.6993], ["Ta", 0.433, 0.2813, 0.3996], ["O", 0.5074, 0.0341, 0.7445], ["O", 0.3182, 0.8146, 0.7984], ["O", 0.0345, 0.2651, 0.6381], ["O", 0.8286, 0.4379, 0.5844], ["O", 0.1848, 0.8011, 0.903], ["O", 0.6183, 0.6596, 0.4975], ["O", 0.202, 0.2699, 0.8072], ["O", 0.6509, 0.0311, 0.3818], ["Ta", 0.1853, 0.7038, 0.6456], ["Ta", 0.6845, 0.1922, 0.3431], ["O", 0.504, 0.0288, 0.6382], ["O", 0.3661, 0.4699, 0.6028], ["O", 0.5841, 0.7365, 0.7673], ["O", 0.5828, 0.9181, 0.8472], ["O", 0.0834, 0.518, 0.6184], ["O", 0.2819, 0.1191, 0.7211], ["O", 0.6953, 0.5437, 0.761], ["Ta", 0.2776, 0.5366, 0.3605], ["Ta", 0.5204, 0.0183, 0.8133], ["O", 0.8503, 0.8679, 0.7897], ["O", 0.156, 0.4876, 0.804], ["Ta", 0.4618, 0.5406, 0.5425], ["O", 0.0454, 0.1721, 0.7298], ["O", 0.856, 0.8751, 0.2161], ["Ta", 0.8435, 0.6156, 0.596], ["Si", 0.1766, 0.3574, 0.463], ["O", 0.8585, 0.3205, 0.3987], ["O", 0.3923, 0.5183, 0.8362], ["O", 0.2611, 0.883, 0.6828], ["O", 0.2703, 0.9349, 0.3186], ["Si", 0.3648, 0.5221, 0.6574], ["O", 0.2784, 0.4215, 0.4154], ["O", 0.6079, 0.0104, 0.5464], ["O", 0.288, 0.1312, 0.4426], ["O", 0.6783, 0.1962, 0.8222], ["O", 0.7927, 0.1562, 0.4745], ["O", 0.1493, 0.3735, 0.8876], ["O", 0.5306, 0.2722, 0.6866], ["O", 0.8701, 0.2082, 0.5619], ["O", 0.5941, 0.7185, 0.2553], ["O", 0.7572, 0.7326, 0.605], ["O", 0.5209, 0.5582, 0.6764], ["O", 0.8511, 0.6691, 0.5271], ["O", 0.3827, 0.0405, 0.8452], ["O", 0.7737, 0.6273, 0.4359], ["O", 0.0135, 0.53, 0.2767], ["O", 0.5405, 0.0937, 0.2965], ["Ta", 0.9205, 0.3401, 0.6124], ["O", 0.3523, 0.5574, 0.2968], ["O", 0.3603, 0.6774, 0.2104], ["O", 0.9402, 0.6082, 0.3671], ["O", 0.0483, 0.3922, 0.4683], ["O", 0.5349, 0.1998, 0.3869], ["O", 0.1728, 0.6203, 0.3685], ["O", 0.0685, 0.9445, 0.8516], ["O", 0.0483, 0.6998, 0.81], ["O", 0.6194, 0.8563, 0.6378], ["Ta", 0.6117, 0.4648, 0.701], ["O", 0.7642, 0.8848, 0.4327], ["O", 0.7522, 0.7548, 0.3548], ["Ta", 0.8598, 0.8301, 0.8587], ["Ta", 0.5, 0.8775, 0.594], ["Ta", 0.8117, 0.8154, 0.4858], ["O", 0.8117, 0.2433, 0.668], ["Ta", 0.1918, 0.8759, 0.8472], ["Si", 0.8784, 0.3192, 0.4561], ["Ta", 0.7576, 0.5761, 0.3551], ["O", 0.8951, 0.7302, 0.9085], ["O", 0.016, 0.9259, 0.4827], ["Ta", 0.6564, 0.8624, 0.3745], ["Si", 0.1202, 0.057, 0.4483], ["O", 0.2856, 0.1984, 0.3447], ["O", 0.7342, 0.9343, 0.3114], ["O", 0.4752, 0.7121, 0.3792], ["O", 0.3503, 0.955, 0.2275], ["O", 0.8859, 0.9928, 0.6423], ["O", 0.8009, 0.9497, 0.5265], ["O", 0.7598, 0.0028, 0.7307], ["Ta", 0.7839, 0.809, 0.2796], ["Ta", 0.1543, 0.01, 0.3358], ["O", 0.5535, 0.4551, 0.3676], ["Si", 0.4371, 0.6938, 0.2625], ["Ta", 0.4214, 0.0636, 0.6914], ["Si", 0.7447, 0.8552, 0.7478], ["Si", 0.3979, 0.9498, 0.2828], ["Si", 0.7697, 0.0802, 0.5261], ["O", 0.762, 0.5351, 0.6595], ["O", 0.3379, 0.6542, 0.6597], ["Ta", 0.1615, 0.6483, 0.778], ["O", 0.5915, 0.4695, 0.5518], ["O", 0.1145, 0.6224, 0.7141], ["O", 0.5271, 0.3751, 0.4599], ["O", 0.6828, 0.6465, 0.8496], ["O", 0.8498, 0.2575, 0.3098], ["Ta", 0.7002, 0.4973, 0.4878], ["O", 0.0629, 0.9796, 0.3949], ["O", 0.4731, 0.7153, 0.5585], ["O", 0.0939, 0.1867, 0.4621], ["O", 0.441, 0.3984, 0.7583], ["O", 0.2636, 0.3945, 0.6936], ["O", 0.8044, 0.4026, 0.4813], ["O", 0.0034, 0.9472, 0.2951], ["H", 0.3342, 0.876, 0.2078], ["H", 0.9553, 0.9333, 0.2113], ["H", 0.0062, 0.4744, 0.2489], ["H", 0.3956, 0.6481, 0.1836], ["H", 0.7611, 0.2237, 0.8414], ["H", 0.141, 0.2945, 0.9053], ["H", 0.9844, 0.7396, 0.9174], ["H", 0.6691, 0.9219, 0.8655]]}, "structure_after_r2scan": {"lattice_angstrom": [[11.0, 0.0, 0.0], [-5.5, 9.526, 0.0], [0.0, 0.0, 27.623]], "sites_fractional": [["Mo", 0.2044, 0.6849, 0.0546], ["S", 0.8701, 0.3515, 0.9978], ["S", 0.8705, 0.3509, 0.1109], ["Mo", 0.3705, 0.0185, 0.054], ["S", 0.0371, 0.6832, 0.999], ["S", 0.0373, 0.6852, 0.1112], ["Mo", 0.204, 0.1847, 0.0539], ["S", 0.8703, 0.8528, 0.9982], ["S", 0.8713, 0.8515, 0.1103], ["Mo", 0.3702, 0.5179, 0.0539], ["S", 0.0369, 0.1846, 0.9975], ["S", 0.0377, 0.185, 0.1106], ["Mo", 0.5377, 0.8521, 0.0545], ["S", 0.204, 0.5191, 0.9976], ["S", 0.2032, 0.517, 0.1106], ["Mo", 0.5374, 0.3518, 0.0541], ["S", 0.2036, 0.0179, 0.9972], ["S", 0.2039, 0.0186, 0.1106], ["Mo", 0.7043, 0.6847, 0.0542], ["S", 0.3706, 0.3517, 0.9973], ["S", 0.3704, 0.3514, 0.1105], ["Mo", 0.8701, 0.0183, 0.0544], ["S", 0.5377, 0.6854, 0.9976], ["S", 0.5373, 0.6844, 0.1105], ["Mo", 0.7036, 0.1845, 0.0543], ["S", 0.3713, 0.8515, 0.9979], ["S", 0.3709, 0.8529, 0.1107], ["Mo", 0.8699, 0.5177, 0.0547], ["S", 0.5375, 0.185, 0.9975], ["S", 0.5368, 0.185, 0.1107], ["Mo", 0.0374, 0.8517, 0.0541], ["S", 0.7045, 0.5185, 0.9977], ["S", 0.7033, 0.5179, 0.111], ["Mo", 0.0372, 0.3517, 0.054], ["S", 0.7036, 0.0181, 0.9977], ["S", 0.7039, 0.0184, 0.1112], ["O", 0.4109, 0.8142, 0.2894], ["Si", 0.2267, 0.3942, 0.8384], ["O", 0.7979, 0.9261, 0.8855], ["O", 0.2779, 0.419, 0.5055], ["Si", 0.7451, 0.8284, 0.6475], ["Ta", 0.9545, 0.451, 0.3409], ["Ta", 0.8928, 0.1301, 0.6882], ["Ta", 0.2346, 0.2588, 0.7395], ["O", 0.7782, 0.6372, 0.2892], ["O", 0.0829, 0.3725, 0.3428], ["O", 0.0114, 0.7089, 0.6194], ["O", 0.7295, 0.3923, 0.3358], ["O", 0.2869, 0.7963, 0.5921], ["Ta", 0.558, 0.5617, 0.8028], ["O", 0.7431, 0.7661, 0.7012], ["Ta", 0.4186, 0.2818, 0.3999], ["O", 0.4927, 0.0305, 0.7407], ["O", 0.3325, 0.8135, 0.799], ["O", 0.0163, 0.2522, 0.6395], ["O", 0.8199, 0.4316, 0.5843], ["O", 0.1934, 0.8068, 0.9047], ["O", 0.6047, 0.6505, 0.498], ["O", 0.1999, 0.2574, 0.8079], ["O", 0.6341, 0.0252, 0.3841], ["Ta", 0.173, 0.6969, 0.6458], ["Ta", 0.6673, 0.185, 0.3448], ["O", 0.4883, 0.0193, 0.6364], ["O", 0.3485, 0.4557, 0.6015], ["O", 0.5758, 0.7225, 0.7727], ["O", 0.6104, 0.9488, 0.8438], ["O", 0.0682, 0.5069, 0.6225], ["O", 0.2654, 0.1185, 0.7174], ["O", 0.6839, 0.5268, 0.7619], ["Ta", 0.2592, 0.5273, 0.3593], ["Ta", 0.5253, 0.0256, 0.8093], ["O", 0.847, 0.8571, 0.7894], ["O", 0.1761, 0.4862, 0.805], ["Ta", 0.4464, 0.5273, 0.5416], ["O", 0.0316, 0.1817, 0.7339], ["O", 0.8316, 0.8789, 0.2171], ["Ta", 0.8303, 0.6073, 0.596], ["Si", 0.1604, 0.3485, 0.462], ["O", 0.8428, 0.3127, 0.3991], ["O", 0.3959, 0.4939, 0.8435], ["O", 0.2437, 0.8783, 0.6807], ["O", 0.2543, 0.9313, 0.317], ["Si", 0.354, 0.5167, 0.6554], ["O", 0.2637, 0.4129, 0.4146], ["O", 0.5875, 0.9921, 0.5452], ["O", 0.2742, 0.1294, 0.4431], ["O", 0.6658, 0.2154, 0.812], ["O", 0.779, 0.1501, 0.4762], ["O", 0.1397, 0.3607, 0.8879], ["O", 0.5164, 0.2679, 0.6845], ["O", 0.8445, 0.1925, 0.5655], ["O", 0.5779, 0.7088, 0.2595], ["O", 0.7526, 0.7316, 0.6063], ["O", 0.5098, 0.551, 0.6737], ["O", 0.8373, 0.6624, 0.5272], ["O", 0.3871, 0.0398, 0.8438], ["O", 0.7596, 0.6225, 0.4364], ["O", 0.9922, 0.5227, 0.2779], ["O", 0.5251, 0.0865, 0.2981], ["Ta", 0.9038, 0.329, 0.6151], ["O", 0.3281, 0.5481, 0.2949], ["O", 0.3596, 0.6786, 0.2084], ["O", 0.9256, 0.603, 0.3697], ["O", 0.0339, 0.3859, 0.468], ["O", 0.5222, 0.201, 0.3882], ["O", 0.156, 0.6124, 0.3675], ["O", 0.0725, 0.9389, 0.8484], ["O", 0.0618, 0.6904, 0.8128], ["O", 0.6176, 0.8595, 0.6374], ["Ta", 0.598, 0.4579, 0.7009], ["O", 0.7457, 0.8774, 0.4342], ["O", 0.7411, 0.7542, 0.3559], ["Ta", 0.8648, 0.8248, 0.8587], ["Ta", 0.4847, 0.8629, 0.5946], ["Ta", 0.7988, 0.809, 0.486], ["O", 0.7978, 0.2377, 0.6714], ["Ta", 0.1985, 0.8729, 0.8475], ["Si", 0.8636, 0.3118, 0.4566], ["Ta", 0.746, 0.5741, 0.3552], ["O", 0.907, 0.7324, 0.909], ["O", 0.0022, 0.9191, 0.4816], ["Ta", 0.6392, 0.856, 0.3753], ["Si", 0.1059, 0.0505, 0.447], ["O", 0.2726, 0.1991, 0.3453], ["O", 0.7174, 0.9317, 0.3127], ["O", 0.4584, 0.7049, 0.3783], ["O", 0.3396, 0.9542, 0.2271], ["O", 0.8832, 0.9844, 0.6494], ["O", 0.7902, 0.9438, 0.5273], ["O", 0.7442, 0.9889, 0.7339], ["Ta", 0.77, 0.8088, 0.2805], ["Ta", 0.142, 0.0104, 0.3341], ["O", 0.5405, 0.4553, 0.3685], ["Si", 0.4214, 0.6874, 0.2625], ["Ta", 0.4054, 0.0585, 0.6882], ["Si", 0.7329, 0.8423, 0.7505], ["Si", 0.3827, 0.9441, 0.2823], ["Si", 0.7517, 0.0693, 0.5272], ["O", 0.7493, 0.5275, 0.6593], ["O", 0.3376, 0.6562, 0.6552], ["Ta", 0.1776, 0.6452, 0.7792], ["O", 0.5825, 0.4641, 0.5532], ["O", 0.1273, 0.6217, 0.7153], ["O", 0.5103, 0.3741, 0.4611], ["O", 0.6901, 0.6389, 0.8506], ["O", 0.8308, 0.2504, 0.3105], ["Ta", 0.6868, 0.492, 0.488], ["O", 0.0527, 0.9715, 0.3938], ["O", 0.4613, 0.7015, 0.5597], ["O", 0.0743, 0.1777, 0.4595], ["O", 0.4298, 0.3983, 0.7559], ["O", 0.2496, 0.3945, 0.6927], ["O", 0.7896, 0.3958, 0.4811], ["O", 0.9888, 0.9506, 0.2951], ["H", 0.3439, 0.8908, 0.2038], ["H", 0.9265, 0.9453, 0.2081], ["H", 0.9598, 0.475, 0.2474], ["H", 0.4046, 0.6556, 0.1829], ["H", 0.7444, 0.263, 0.8336], ["H", 0.1223, 0.2835, 0.9088], ["H", 0.9935, 0.7348, 0.9176], ["H", 0.6902, 0.9393, 0.8629]]}, "definitions": "The barrier for holes is the channel's valence edge less the insulator's, and that for electrons is the insulator's conduction edge less the channel's. By our own rule, the glass's valence edge passes over one filled level for every 20 anions, which in oxides usually puts it 0.2 to 0.7 eV under the highest, and with nitrogen can put it further. Its conduction edge passes over up to as many empty levels that are spread over fewer than ten atoms.", "run_times": ["r²SCAN and HSE06 on the channel in our DFT code, 2 runs (3 to 12 atoms): 8 to 30 s each on 16 vCPUs (AMD EPYC, Intel Xeon).", "melt, quench and vibrations of the glass with PET-MAD, 6 runs (104 atoms): 1,249 to 1,874 s each on 4 vCPUs (AMD EPYC, Intel Xeon).", "r²SCAN relaxation of the glass in our DFT code, 6 runs (104 atoms): 142 to 403 s each on 16 vCPUs (AMD EPYC, Intel Xeon).", "levels of the glass in our DFT code, once with HSE06 and twice with dielectric-dependent PBE0, 6 runs (104 atoms): 232 to 567 s each on 16 vCPUs (AMD EPYC, Intel Xeon).", "melt and quench of the film with PET-MAD, 16 runs (126 atoms): 1,244 to 2,056 s each on 4 vCPUs (AMD EPYC, Intel Xeon).", "relaxation of the sheet on the film with PET-MAD and D3, 16 runs (162 atoms): 260 to 736 s each on 4 vCPUs (AMD EPYC, Intel Xeon).", "r²SCAN+rVV10 relaxation of the stack in our DFT code, 16 runs (162 atoms): 72 to 241 s each on 16 vCPUs (AMD EPYC, Intel Xeon)."]}